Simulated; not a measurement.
{"formula": "Sr4Ca3Zn2", "space_group": "C2/m", "property": "orbital make-up of the electronic states", "method": {"name": "r²SCAN, with Löwdin's projections of the states", "program": "our DFT code", "known_error": "In our tests on 61 crystals, our DFT code and VASP agreed within 0.05 eV on a centre and 1 point on a share nine times in ten, but another choice of orbitals often changes a share by 10 to 60% of itself, and typically moves a centre by 0.1 eV, or by 0.3 for an early metal's d and 0.7 for a metal's p."}, "notes": ["Our DFT code projects the states on free atoms' orbitals, made orthogonal by Löwdin's method, and our own script averages over energy, so counts and shares are approximate.", "The remaining notes are on the crystal's structure and ground state.", "r²SCAN can give a metal moments that are too large, or that the real one lacks, and can choose the wrong order."], "caution": "Some of these results are doubtful; see the notes after them.", "structure": {"cell": {"a": 19.21, "b": 4.292, "c": 10.147, "beta": 116.05}, "sites": [["Sr", "4i", 0.2298, 0, 0.1488], ["Sr", "4i", 0.378, 0, 0.6225], ["Ca", "2a", 0, 0, 0], ["Ca", "4i", 0.073, 0, 0.6982], ["Zn", "4i", 0.3974, 0, 0.0678]], "relaxed_in": "r²SCAN", "starting_structure": "a calculated one from the Alexandria database"}, "values": {"filled_shells": null, "shares_at_the_fermi_level_percent": null}, "ground_state": {"method": "r²SCAN", "program": "our DFT code", "energy_above_hull_meV_per_atom": 42, "magnetic_order": "ferromagnetic", "kind_of_order_is_decided_in_this_method": false}, "notes_on_the_results": {"notes": ["A run for this analysis departs from the ground state's: a moment differs by 0.26 μB. So one of the two isn't converged, or they are in different states. For that reason its figures, which follow, don't count as the crystal's values. Filled states per atom, of the shells that this analysis covers, with their centre, and in brackets their mean energies around the 10% and the 90% mark: Zn 3d, 10.0 electrons at −7.30 eV (−7.36 to −7.24). Energies are from the Fermi level, and states are counted down to −17 eV. A shell may have gaps between its marks, and a little weight in a distant band can pull either one far out.", "A run for this analysis departs from the ground state's: a moment differs by 0.26 μB. So one of the two isn't converged, or they are in different states. For that reason its figures, which follow, don't count as the crystal's values. States at the Fermi level, per eV and per atom of each element: Sr 4d 0.731, Ca 3d 0.540 and Zn 3d 0.003. So the states there are 42% Sr 4d, 23% Ca 3d and 34% in other orbitals. The d shells of Sr and Ca are wide enough to take in part of their neighbours' states, so their shares can be too high. All the states, of both spins, per eV and atom: 0.767 at the Fermi level. Below it they average 1.019 over 0.3 eV and 0.680 over 1.5 eV, and above it 1.288 and 1.253. Averaged over about 0.1 eV, the curve that gives those means has 1.216 at its own Fermi level, so the figures at the Fermi level depend much on how the states are smeared and sampled. Within 1.5 eV of the Fermi level, and averaged over about 0.1 eV, that density is highest (1.48) at +0.50 eV. It is lowest (0.50) at −0.55 eV."]}, "run_times": {"this_property": ["Our DFT code, r²SCAN single point with density of states, 8 runs (9 atoms, 2,048-point k-mesh for the density of states, spin-polarised): from 5.0 min (324 k-points) to 13 min (1,014 k-points) on 16 vCPUs (AMD EPYC), summing to 77 min.", "Of these, the runs added for the analysis of the shells (methods run: r²SCAN) used 11 vCPU-hours.", "Of these, the runs added for the analysis of the Fermi level (methods run: r²SCAN) used 9.5 vCPU-hours.", "A calculation may also rest on runs that weren't added for it."]}}